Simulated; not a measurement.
{"formula": "AlSiO3", "space_group": "P-31m", "property": "phonon spectrum", "method": {"name": "harmonic phonons by finite displacements in r²SCAN", "program": "The DFT code for the forces and phonopy 4.13 for the interpolation, with our own scripts for the force constants and sums", "known_error": "In our tests of r²SCAN on insulators without moments, the highest optical frequency at Γ, without any longitudinal shift, was typically 1.3% from the measured one (91 crystals) and the entropy at 298 K 1.2% (62), with nine in ten within about 6 and 4%, but one soft polar mode was 30% too low."}, "notes": ["The force constants are from frozen waves at 8 distinct wavevectors, on a superlattice that is at least 14 Å across.", "The LO–TO splitting is from Born charges and ε∞ found by perturbation theory with r²SCAN.", "The optical frequencies at Γ are without the shift of the longitudinal modes.", "The sums over the modes are given whether or not the crystal survives to each temperature, and leave out anharmonicity and thermal expansion.", "An instability between the calculated wavevectors could be missed, as could a weak one to a uniform strain.", "The Debye temperature is that of a Debye spectrum with the same mean frequency, and can lie far from the usual one, which rests on the sound waves.", "The dispersion's lines are in the reciprocal axes of the conventional cell, and run from Γ up to the wave that doubles the primitive cell. A point with * is interpolated, which is least sure for the lowest branches, and can make a real mode imaginary. At ζ = 0 the longitudinal modes have their shift for that direction.", "The remaining notes are on the crystal's structure and ground state.", "The gap in r²SCAN is typically 20 to 30% too narrow, by our tests."], "values": {"has_imaginary_modes": false, "highest_frequency_cm-1": 997, "optical_frequencies_at_gamma_cm-1": [275, 283, 283, 381, 381, 389, 390, 390, 458, 458, 507, 507, 510, 529, 576, 578, 578, 585, 595, 595, 633, 770, 807, 807, 861, 861, 936], "highest_longitudinal_frequency_at_gamma_cm-1": 997, "frequencies_at_zone_boundary_cm-1": {"A": [86, 86, 190, 273, 273, 277, 342, 342, 389, 414, 414, 497, 497, 505, 505, 530, 573, 573, 573, 578, 581, 581, 584, 645, 799, 799, 867, 867, 897, 955], "L": [146, 244, 263, 290, 298, 308, 309, 328, 352, 361, 373, 453, 469, 485, 489, 500, 504, 562, 573, 595, 602, 602, 648, 657, 796, 828, 840, 885, 938, 955], "M": [188, 206, 263, 268, 304, 310, 312, 343, 352, 383, 412, 443, 445, 452, 467, 501, 506, 506, 572, 593, 614, 620, 633, 690, 788, 826, 868, 885, 933, 972]}, "dispersion_cm-1": {"(ζ, 0, 0)": {"ζ = 0": [0, 0, 0, 275, 283, 283, 381, 381, 389, 390, 402, 458, 494, 507, 507, 510, 529, 576, 578, 585, 595, 595, 633, 637, 770, 807, 861, 861, 936, 997], "ζ = 1/4*": [95, 140, 212, 262, 295, 304, 362, 378, 378, 394, 396, 415, 436, 485, 498, 508, 510, 562, 569, 595, 599, 618, 633, 666, 782, 812, 869, 871, 932, 987], "ζ = 1/2": [188, 206, 263, 268, 304, 310, 312, 343, 352, 383, 412, 443, 445, 452, 467, 501, 506, 506, 572, 593, 614, 620, 633, 690, 788, 826, 868, 885, 933, 972]}, "(ζ, ζ, 0)": {"ζ = 0": [0, 0, 0, 275, 283, 283, 381, 381, 389, 390, 402, 458, 494, 507, 507, 510, 529, 576, 578, 585, 595, 595, 633, 637, 770, 807, 861, 861, 936, 997], "ζ = 1/3*": [226, 226, 246, 268, 268, 269, 308, 308, 382, 408, 408, 421, 461, 486, 486, 503, 503, 520, 546, 579, 579, 633, 633, 702, 818, 818, 823, 932, 942, 942], "ζ = 1/2": [188, 206, 263, 268, 304, 310, 312, 343, 352, 383, 412, 443, 445, 452, 467, 501, 506, 506, 572, 593, 614, 620, 633, 690, 788, 826, 868, 885, 933, 972]}, "(0, 0, ζ)": {"ζ = 0": [0, 0, 0, 275, 283, 283, 381, 381, 390, 390, 452, 458, 458, 507, 507, 510, 529, 578, 578, 585, 595, 595, 622, 633, 807, 807, 861, 861, 923, 936], "ζ = 1/4*": [64, 64, 128, 276, 277, 277, 353, 353, 410, 410, 417, 478, 478, 506, 506, 530, 540, 573, 573, 584, 591, 591, 607, 639, 803, 803, 864, 864, 904, 951], "ζ = 1/2": [86, 86, 190, 273, 273, 277, 342, 342, 389, 414, 414, 497, 497, 505, 505, 530, 573, 573, 573, 578, 581, 581, 584, 645, 799, 799, 867, 867, 897, 955]}}, "density_of_states": {"bin_width_cm-1": 50, "percent_of_modes": [0, 1, 2, 3, 4, 8, 9, 8, 6, 9, 10, 9, 9, 3, 0, 3, 6, 4, 5, 3]}, "mean_frequency_cm-1": 520, "mean_frequency_by_element_cm-1": {"Al": 436, "Si": 535, "O": 543}, "debye_temperature_of_the_mean_frequency_K": 998, "widest_gap_cm-1": 67, "branch_groups": [{"branches": 24, "range_cm-1": [0, 703], "kinetic_energy_percent": {"O": 58, "Al": 25, "Si": 18}}, {"branches": 6, "range_cm-1": [770, 997], "kinetic_energy_percent": {"O": 69, "Si": 29}}], "zero_point_energy_meV_per_atom": 96.8, "vibrational_free_energy_meV_per_atom": {"50 K": 97, "100 K": 96, "200 K": 93, "298 K": 85, "600 K": 30, "1000 K": -95}, "vibrational_entropy_J_per_K_mol_atoms": {"50 K": 0.2, "100 K": 1.2, "200 K": 5.5, "298 K": 10.6, "600 K": 23.8, "1000 K": 35.4}, "isochoric_heat_capacity_J_per_K_mol_atoms": {"50 K": 0.5, "100 K": 3.1, "200 K": 10.2, "298 K": 15.3, "600 K": 21.6, "1000 K": 23.6}, "isochoric_specific_heat_at_298_K_J_per_g_K": 0.741, "mean_on_site_force_constant_N_per_m": {"Al": 348, "Si": 580, "O": 324}, "rms_displacement_along_one_axis_at_298_K_Å": {"Al": 0.059, "Si": 0.054, "O": 0.064}, "rms_displacement_along_one_axis_at_0_K_Å": {"Al": 0.042, "Si": 0.039, "O": 0.049}, "rms_displacement_by_axis_at_298_K_Å": {"Al": {"c": 0.07, "perpendicular to c": 0.053}, "Si": {"c": 0.052, "perpendicular to c": 0.054}, "O": {"c": 0.071, "perpendicular to c": 0.06}}}, "structure": {"cell": {"a": 4.712, "c": 5.587}, "sites": [["Al", "2c", "1/3", "2/3", 0], ["Si", "2e", 0, 0, 0.292], ["O", "6k", 0.33, 0, 0.1871]], "relaxed_in": "r²SCAN", "starting_structure": "a calculated one from the Alexandria database"}, "ground_state": {"method": "r²SCAN", "program": "dft", "energy_above_hull_meV_per_atom": 82, "magnetic_order": "none"}, "notes_on_the_results": {"notes": ["The zone's boundary is listed only where a wave doubles the cell. The softest mode there has 50% of its kinetic energy on O, 28% on Al and 22% on Si, and moves the atoms mostly perpendicular to c."]}, "run_times": {"this_property": ["r²SCAN single point, 9 runs (10 atoms, 192 k-points): 8 to 21 s each on 4 vCPUs (AMD EPYC), summing to 2.6 min.", "r²SCAN single point, 52 runs: from 7 s (20 atoms, 96 k-points) to 60 s (60 atoms, 32 k-points) on 16 vCPUs (AMD EPYC), summing to 19 min.", "r²SCAN DFPT permittivity and Born charges with their ground state (10 atoms, 100 k-points, further k-points of its own for the field's response): 8 s on 4 vCPUs (Intel Xeon Platinum 8488C).", "phonopy, phonon spectrum and thermal properties from given force constants (10 atoms): 4 s on 4 vCPUs (AMD EPYC).", "phonopy, phonon density of states from given force constants (10 atoms): 4 s on 4 vCPUs (AMD EPYC).", "phonopy, phonon dispersion from given force constants (10 atoms): 2 s on 4 vCPUs (AMD EPYC).", "Together these used 5.2 vCPU-hours."]}}